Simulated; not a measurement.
{"formula": "(ClO2)BF4", "space_group": "Cc", "property": "relaxed structure and formation energy", "method": {"name": "r²SCAN+rVV10", "program": "dft", "known_error": "On crystals of molecules or chains in our tests, it missed measured formation enthalpies by 0.07 eV per atom and volumes by 3% on average; but in 131 F-rich crystals, r²SCAN+rVV10, mostly without a U, made every volume smaller than the measured one, by 6% on average. Its competing phases and elements may have used any of our builds. Put on one zero, their energies agreed within 0.13 meV per atom in nine of ten, but about one magnetic run in fifty ended in another state."}, "notes": ["The hull is built from a list of measured and predicted phases of these elements, in the same method. Most of those were relaxed by a learned potential and then loosely by DFT, which in a few left the potential's cell as it was.", "The cohesive energy is relative to free atoms, and not to free molecules.", "A label such as O1 counts that element's sites, in the structure's order.", "Our list of phases has no other structure of this formula, so none was compared.", "In a crystal of molecules, the gap in r²SCAN+rVV10 was typically 35 to 45% narrower than by G₀W₀ in our tests."], "values": {"formation_energy_eV_per_atom": -1.716, "energy_above_hull_meV_per_atom": 0, "cohesive_energy_eV_per_atom": 3.82, "band_gap_eV": 2.58, "gap_is_direct": true, "least_direct_gap_eV": 2.58, "density_g_per_cm3": 2.57, "volume_Å3_per_atom": 12.45, "magnetic_order": "none", "dimensions_of_bonding": 0, "is_polar": true, "nearest_neighbours_Å": {"B–F": 1.38, "Cl–O": 1.41}, "neighbours": {"B": "4 F (2 at 1.38, 1 at 1.42 and 1 at 1.43 Å)", "Cl": "2 O at 1.41 Å (118° apart)", "O1 and O2": "1 Cl at 1.41 Å", "F1, F2, F3 and F4": "1 B at 1.38 to 1.43 Å"}, "lowest_mixture_of_other_formulas": [{"formula": "O2", "space_group": "C2/m", "share_of_atoms": 0.25, "formation_energy_eV_per_atom": -0.068, "structure_is_from": "the Materials Project"}, {"formula": "BF3", "space_group": "P2_1/c", "share_of_atoms": 0.25, "formation_energy_eV_per_atom": -3.015, "structure_is_from": "the Materials Project"}, {"formula": "(Cl3)(BF4)", "space_group": "P-1", "share_of_atoms": 0.25, "formation_energy_eV_per_atom": -1.725, "structure_is_from": "Alexandria"}, {"formula": "(ClF2)(BF4)", "space_group": "P2_1/c", "share_of_atoms": 0.25, "formation_energy_eV_per_atom": -1.91, "structure_is_from": "the Materials Project"}], "energy_above_that_mixture_meV_per_atom": -36}, "measured": ["Measured at an unlisted temperature: a = 5.522 Å, b = 8.646 Å, c = 9.549 Å and β = 98.01° (Mallouk et al., Inorganic Chemistry, 1984; COD 4331438). The relaxed volume is 11.7% smaller. In the measured cell, the relaxed fractional coordinates put every atom within 0.22 Å of its measured place.", "Measured: volume 14.11 Å³/atom (diffraction)."], "structure": {"cell": {"a": 5.226, "b": 8.246, "c": 9.389, "beta": 100}, "sites": [["B", "4a", 0, 0.0743, 0], ["Cl", "4a", 0.0024, 0.429, 0.2367], ["O", "4a", 0.4286, 0.2135, 0.8029], ["O", "4a", 0.4496, 0.0798, 0.2972], ["F", "4a", 0.1454, 0.2093, 0.048], ["F", "4a", 0.1423, 0.0684, 0.5482], ["F", "4a", 0.2632, 0.4264, 0.5471], ["F", "4a", 0.4526, 0.4299, 0.3457]], "relaxed_in": "r²SCAN+rVV10", "before_relaxation": {"source": "a measured one from the Crystallography Open Database", "space_group": "Cc", "cell": {"a": 5.522, "b": 8.646, "c": 9.549, "beta": 98.01}, "sites": [["B", "4a", 0, 0.0675, 0], ["Cl", "4a", 0.0116, 0.4265, 0.2348], ["O", "4a", 0.4369, 0.1995, 0.8085], ["O", "4a", 0.4739, 0.0756, 0.2838], ["F", "4a", 0.1164, 0.2003, 0.0528], ["F", "4a", 0.1464, 0.058, 0.5426], ["F", "4a", 0.2768, 0.4451, 0.5474], ["F", "4a", 0.4608, 0.4277, 0.3538]]}}, "notes_on_the_results": {"notes": ["DFT reaches this structure both by itself and after a learned potential has taken the relaxation's first steps. No distortion of lower symmetry was looked for, except any that an order of spins or orbitals brings, so the crystal may be unstable against one.", "Its volume ends 12% smaller than in the measured structure from which it began. The calculation leaves out thermal and zero-point expansion.", "The strongest bonds, judged by their lengths, form separate BF₄ and ClO₂ groups, and the shortest contact between those is Cl–F at 2.35 Å.", "The formation energy is relative to α-rhombohedral B, Cl₂ molecules, O₂ molecules and F₂ molecules.", "No moments survive from a start with parallel spins.", "The band gap is direct, at the zone-boundary point k = (0, 1, 0). Here k is in the reciprocal axes of the conventional cell."]}, "run_times": {"relaxation_and_ground_state": ["r²SCAN+rVV10 single point, 2 runs (16 atoms, spin-polarised): 24 s (42 k-points) and 24 s (45 k-points) on 4 vCPUs (AMD EPYC).", "r²SCAN+rVV10 relaxation, 4 runs (16 atoms): from 10 s (32 k-points, 7 steps) to 22 s (42 k-points, 9 steps) on 16 vCPUs (AMD EPYC), summing to 54 s.", "r²SCAN+rVV10 single point with band energies (16 atoms, 42 k-points, bands at 109 k-points): 9 s on 16 vCPUs (AMD EPYC).", "r²SCAN+rVV10 single point with band energies (16 atoms, 42 k-points, bands at 5 k-points): 13 s on 4 vCPUs (AMD EPYC).", "Together these used 21 vCPU-minutes."]}}